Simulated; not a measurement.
{"formula": "PbS", "space_group": "Fm-3m", "property": "the elastic constants, and the bulk, shear and Young's moduli", "method": {"name": "small strains, starting from the crystal as relaxed in LAK", "program": "VASP 6.6.1", "run_in": "LAK", "as_run": ["VASP strained the relaxed crystal, in LAK."], "in_general": "The cell is strained slightly along each independent direction, its atoms are relaxed, and the elastic constants are read from the stresses, in the ground state's own method and magnetic order. The moduli are Hill's means for a dense polycrystal at 0 K. They say how a perfect crystal gives at first, and nothing of when it yields or breaks. Our DFT code, VASP or ABINIT gives the forces and stresses, and our own scripts fit the constants to them. Outside our DFT code they also relax the atoms, and they correct VASP's stress for its cutoff."}, "notes": ["VASP strained the relaxed crystal, in LAK."], "structure": {"cell": {"a": 6.105}, "sites": [["Pb", "4a", 0, 0, 0], ["S", "4b", 0.5, 0.5, 0.5]], "relaxed_in": "LAK", "starting_structure": "a measured one from the Crystallography Open Database"}, "values": {"bulk_modulus_in_GPa": 53, "shear_modulus_in_GPa": 30, "Young's_modulus_in_GPa": 75}, "notes_on_the_results": {"notes": ["Elastic constants in GPa (atoms relaxed under strains of about 1%): C₁₁ = 117, C₁₂ = 20.4, C₄₄ = 21.1.", "A polycrystal, by Hill's mean: bulk modulus 52.7 GPa, shear modulus 29.7 GPa, Young's modulus 74.9 GPa, Poisson's ratio 0.26."]}, "run_times": {"this_calculation": ["The learned potential PET-OMat, finite-difference Hessian to precondition DFT's relaxation, 2 runs (2 atoms): 1 s each on 4 vCPUs (AMD EPYC).", "VASP, LAK relaxation in a fixed cell for the elastic constants, 2 runs (2 atoms, 7×7×7 k-mesh, 1 step): 48 to 58 s each on 4 vCPUs.", "Together these used 7.2 vCPU-minutes."]}}